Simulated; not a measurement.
{"formula": "BaMnIrP2", "space_group": "I-4m2", "property": "electric field gradients and quadrupole couplings", "method": {"name": "r²SCAN", "program": "dft", "known_error": "These runs use the DFT code's usual PAW data, as the ground state did."}, "notes": ["The gradients are for atoms at rest. Vzz is the tensor's principal value of largest size. A coupling is the size of eQVzz/h, for the isotope's tabulated quadrupole moment Q (Stone, IAEA, INDC(NDS)-0833, 2021).", "Spin–orbit coupling is left out, which can move the gradients at and beside Ir. In our tests it moved some heavy elements' by next to nothing, and Bi's in Bi₂Se₃ by over half.", "The gradients are those of the magnetic state, whose order, uneven filling of the orbitals or slight distortion can give a site a gradient or an asymmetry that the structure's symmetry forbids. Where it makes a site's atoms differ, the largest is given. An NQR line leaves out the hyperfine field of that order, which would split it.", "The remaining notes are on the crystal's structure and ground state.", "r²SCAN can give a metal moments that are too large, or that the real one lacks, and can choose the wrong order."], "caution": "Some of these results are doubtful; see the notes after them.", "structure": {"cell": {"a": 3.975, "c": 12.633}, "sites": [["Ba", "2a", 0, 0, 0], ["Mn", "2c", 0, 0.5, 0.25], ["Ir", "2d", 0, 0.5, 0.75], ["P", "4e", 0, 0, 0.3493]], "relaxed_in": "r²SCAN", "starting_structure": "a calculated one from the Open Quantum Materials Database"}, "values": {"sites": {"Ba": {"Vzz_1e21_V_per_m2": -8.77, "asymmetry": 0.05, "isotope": "137Ba", "quadrupole_coupling_size_MHz": 50.1, "highest_NQR_line_MHz": 25.0}, "Mn": {"Vzz_1e21_V_per_m2": 1.63, "asymmetry": 0.06, "isotope": "55Mn", "quadrupole_coupling_size_MHz": 13.0, "highest_NQR_line_MHz": 3.89}, "Ir": {"Vzz_1e21_V_per_m2": 15.7, "asymmetry": 0.01, "Vzz_axis": "along c", "isotope": "191Ir", "quadrupole_coupling_size_MHz": 310, "highest_NQR_line_MHz": 155}, "P": {"Vzz_1e21_V_per_m2": 3.55, "asymmetry": 0.84}}}, "ground_state": {"method": "r²SCAN", "program": "dft", "energy_above_hull_meV_per_atom": 70, "magnetic_order": "antiferromagnetic"}, "notes_on_the_results": {"notes": ["By Löwdin's projections in the DFT code, Ir's d orbitals hold 8.08 electrons, and dxy + dx²−y² − (dxz + dyz)/2 − dz² is −0.08, with z along the axis of Vzz. These counts move charge from anions to cations, so they compare only between sites with like neighbours, and to about 0.03 electron. A positive imbalance makes Vzz more positive, but uneven p orbitals, which aren't counted, often outweigh it.", "The gradient at Ir is less sure than the known error says.", "At Ba, Mn and P, a coarser mesh of k-points may change the gradient by up to a quarter, or by 0.04 × 10²¹ V/m² where it is small.", "Where the asymmetry is near 1, Vzz's sign and axis say little."]}, "run_times": {"this_property": ["r²SCAN single point with electric field gradients (10 atoms, 2,048 k-points, spin-polarised): 78 s on 16 vCPUs (Intel Xeon).", "r²SCAN single point with electric field gradients on a coarser k-mesh as a check (10 atoms, 900 k-points, spin-polarised): 4.1 min on 4 vCPUs (Intel Xeon).", "r²SCAN single point (10 atoms, 504 k-points, spin-polarised): 72 s on 16 vCPUs (AMD EPYC).", "Together these used 56 vCPU-minutes."]}}